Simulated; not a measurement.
{"formula": "Y2CuAl", "space_group": "Fm-3m", "property": "relaxed structure and formation energy", "method": {"name": "r²SCAN", "program": "dft", "known_error": "On alloys and other crystals with few anions or none in our tests, it missed measured formation enthalpies by 0.05 eV per atom and volumes by 1.5% on average. Its competing phases and elements may have used any of our builds. Put on one zero, their energies agreed within 0.13 meV per atom in nine of ten, but about one magnetic run in fifty ended in another state."}, "notes": ["A learned potential took the relaxation's first steps, and DFT finished it. No distortion of lower symmetry was looked for, except any that an order of spins or orbitals brings, so the crystal may be unstable against one.", "The hull is built from a list of measured and predicted phases of these elements, in the same method. Most of those were relaxed by a learned potential and then loosely by DFT, which in a few left the potential's cell as it was.", "In our tests the cohesive energies of 22 transition metals missed by 0.4 eV per atom on average, and a compound carries its elements' errors in proportion.", "The states at the Fermi level are averaged over about 0.1 eV.", "The formation energy is relative to hcp Y (ferromagnetic in r²SCAN, unlike the real metal; the moments lower that metal by about 40 meV per Y atom), fcc Cu and fcc Al."], "values": {"formation_energy_eV_per_atom": -0.308, "energy_above_hull_meV_per_atom": 60, "cohesive_energy_eV_per_atom": 4.24, "band_gap_eV": 0.0, "states_at_fermi_level_per_eV_per_atom": 0.64, "unenhanced_sommerfeld_coefficient_mJ_per_K2_per_mol_of_atoms": 1.52, "density_g_per_cm3": 4.91, "volume_Å3_per_atom": 22.67, "magnetic_order": "none", "dimensions_of_bonding": 3, "is_polar": false, "nearest_neighbours_Å": {"Y–Al": 3.09, "Y–Cu": 3.09}, "neighbours": {"Y": "4 Cu at 3.09 Å, 4 Al at 3.09 Å and 6 Y at 3.57 Å", "Cu": "8 Y at 3.09 Å [cube]", "Al": "8 Y at 3.09 Å [cube]"}, "shortest_distances_of_other_pairs_Å": {"Cu–Al": 3.57}, "lowest_mixture_of_other_formulas": [{"formula": "Y3Al2", "space_group": "I4/mcm", "share_of_atoms": 0.417, "formation_energy_eV_per_atom": -0.4, "structure_is_by_analogy": true}, {"formula": "YCu", "space_group": "Pnma", "share_of_atoms": 0.333, "formation_energy_eV_per_atom": -0.242, "structure_is_from": "the Materials Project"}, {"formula": "YCuAl", "space_group": "P-62m", "share_of_atoms": 0.25, "formation_energy_eV_per_atom": -0.483, "structure_is_from": "the Materials Project"}], "energy_above_that_mixture_meV_per_atom": 60}, "structure": {"cell": {"a": 7.132}, "sites": [["Y", "8c", 0.25, 0.25, 0.25], ["Cu", "4a", 0, 0, 0], ["Al", "4b", 0.5, 0.5, 0.5]], "relaxed_in": "r²SCAN", "before_relaxation": {"source": "a calculated one from the Alexandria database", "space_group": "Fm-3m", "cell": {"a": 7.152}, "sites": [["Y", "8c", 0.25, 0.25, 0.25], ["Cu", "4a", 0, 0, 0], ["Al", "4b", 0.5, 0.5, 0.5]]}}, "notes_on_the_results": {"notes": ["Another structure of this formula, one from Alexandria in space group P4/mmm, lies 24 meV per atom below the crystal. That structure has a formation energy of −0.332 eV per atom and 22.3 Å³ per atom, and is listed with 4 atoms in its primitive cell. On its own mesh of k-points, that structure's gap is zero in r²SCAN.", "The relaxed crystal is itself among the listed phases, one built by analogy.", "No lower state came from starting with parallel or opposed spins."]}, "run_times": {"relaxation_and_ground_state": ["The learned potential PET-MAD, first guess at the structure, which DFT may not use (4 atoms): 11 s on 4 vCPUs (Intel Xeon).", "r²SCAN single point, 12 runs: from 4 s (4 atoms, 432 k-points, light settings) to 20 s (8 atoms, 256 k-points, spin-polarised, light settings) on 4 vCPUs (Intel Xeon), summing to 2.2 min.", "r²SCAN relaxation, 2 runs (4 atoms, 4 steps): 10 s (432 k-points) and 15 s (13×13×13 k-mesh) on 4 vCPUs (Intel Xeon).", "r²SCAN single point with band energies (4 atoms, 8×8×8 k-mesh, bands at 96 k-points): 8 s on 4 vCPUs (Intel Xeon).", "Together these used 12 vCPU-minutes."]}}